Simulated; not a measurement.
{"property": "hyperfine couplings of a paramagnetic defect, as ESR and ENDOR would see them", "host": "crystalline InGaZnO₄, with Ga and Zn ordered in rows", "formula": "InGaZnO4", "defect": "Ga on a site of Zn next to N on a site of O", "symbol": "Ga_Zn–N_O", "charge": 1, "spin_S": "1/2", "lies_on": "site 3 of O's 4 kinds (2 Ga and 2 Zn at a mean 2.03 Å in the crystal)", "method": "Every coupling is calculated by DFT, and not measured, in the plane-wave PAW program VASP 6.6.1 (a patched build), with the tensors as in Szász, Hornos, Marsman and Gali (Phys. Rev. B 88, 075202). Each is under its method's name: the screened hybrid HSE06; DD-PBE0, an unscreened hybrid with a share of 1/ε∞ = 0.247 of exact exchange (with ε∞ from r²SCAN in our DFT code); the meta-GGA r²SCAN; or the GGA PBEsol. With less exact exchange a trapped carrier tends to spread further. The cell has 168 sites, on r²SCAN's lattice from our DFT code, with the Γ point alone, a cutoff of 405 eV and the PAW files Ga_d_GW, In_d, N, O and Zn_GW. The starting structure and the spin came from an earlier search over sites, shapes and spins, in r²SCAN and HSE06 in our DFT code. HSE06 relaxed it at that spin, aiming at forces under 0.05 eV/Å. Each method was then made self-consistent at that one structure and spin, from HSE06's orbitals. The contact term includes VASP's perturbative term for the core's polarisation at N and O, which VASP finds with a GGA's potential in every method. It leaves out the frozen core's polarisation at Ga, In and Zn. The calculation is scalar-relativistic, with no spin–orbit coupling, and so has no g shift and no orbital term. It has no vibrations either. Nuclear spins, moments and abundances are from EasySpin's table, after Stone (IAEA INDC(NDS)-0658 and 0650). For Zn the quadrupole moment is from Stone's later table (INDC(NDS)-0833).", "lab_check": "For nuclei other than transition-metal guests' own, the method passed its check against 73 measured couplings of 45 centres: HSE06's median error in a coupling's size was 7%, with 65 within 30%. DD-PBE0's was 7%, r²SCAN's 10% and PBEsol's 19%. HSE06's median error in 16 measured quadrupole couplings' sizes was 8%, and 58 of 71 centres had the point group of their source's model. Signs weren't checked, and many of the measured values were read from abstracts or from others' tables. Another 8 measured centres have no finished calculation.", "known_error": "In tests in HSE06 on a few centres, the largest coupling of the atom with the most spin changed by up to 7% in a cell twice as large (5 centres, in SiC, AlN, Si₃N₄ and HfO₂), by up to 3% with a higher cutoff and finer grids (9 centres), and by under 1% when relaxed further (10). In the first two of those tests, weaker couplings changed by up to 11% and 6%. All of those were at the Γ point. For five more centres in smaller cells of InGaZnO₄, In₂O₃ and ZnO, three of them at a mean-value point, the higher cutoff and finer grids changed none by over 4%. In narrower gaps the spin reaches further, and the errors are larger: for Se⁺ in Si, in PBEsol, 512 sites on a mesh changed the nearest Si's coupling by about 20%, and a weaker one by over a factor of two. Each PAW file was tested on a few small radicals or free ions, against all-electron X2C in PySCF in the same functional, with the coupling's operator by our own code. Each isotope below has VASP's error in a for the worst test with s-like spin, and for the worst with pure p or d spin, whose a comes from polarisation alone, where there was such a test. Those errors are percentages of the all-electron HSE06 value, and a positive one lies on the side away from zero. With p or d spin, much of r²SCAN's and PBEsol's difference from HSE06 in a is this error in the core's treatment, so b and the atoms' spins compare the functionals more fairly. The field gradients weren't tested in that way. Quadrupole couplings of B, Zn, Ga, Ge and In may be somewhat off. Searching 61 defects again, with three times the random moves, found a lower state at 7 of their 183 stable charges (4%).", "definitions": "Couplings are for H = S·A·I, with the state's whole spin S, and include the sign of the isotope's magnetic moment. The isotropic part a is the contact term. The axial part b is half of the dipolar principal value of largest size, so an axial tensor has a + 2b along its axis and a − b across it. At g = 2, 28.0 MHz splits a line by 1 mT. Vzz is the electric field gradient's principal value of largest size, and η is |Vxx − Vyy|/|Vzz|. In the methods other than HSE06, b and Vzz are from the principal values whose axes lie nearest to HSE06's. An atom's spin is the net spin, in electrons, of all the space that is nearer to it than to any other atom, so a vacancy's is shared among its neighbours. The parts by angular momentum are those within its PAW sphere, which misses much of a diffuse orbital and can take in some of a neighbour's. Places are in Å from the defect's middle. They and the axes are in the Cartesian frame of the primitive cell below. A small v is a vacancy.", "structure_in_HSE06": {"in_words": "One Ga lies on a 5-fold site of Zn, with 4 O at 1.86 to 2.30 Å and 1 N at 1.93 Å. One N lies on a 4-fold site of O, with 3 Ga at 1.93 to 1.96 Å. Those two atoms are 1.93 Å apart.", "atoms_as_element_x_y_z_spin": ["Ga 0.83 0.48 -0.10 -0.01", "N -0.83 -0.48 0.10 0.85", "O 2.44 -0.40 0.21 0.00", "O 0.87 2.32 0.20 0.00", "O 0.77 0.45 -2.01 0.03", "Ga -0.86 -2.43 -0.03 -0.01", "Ga -2.54 0.47 -0.03 -0.01", "O 0.87 0.50 2.20 0.02", "Zn -0.84 -0.48 2.65 0.01", "O -0.89 -2.37 2.14 0.03", "O -2.51 0.41 2.14 0.03", "O -2.51 0.45 -1.97 0.02", "O -0.87 -2.40 -1.97 0.02"]}, "spin_on_all_atoms_by_element": {"HSE06": {"Ga": -0.02, "In": 0.0, "N": 0.85, "O": 0.16, "Zn": 0.02}, "DD-PBE0": {"Ga": -0.02, "In": 0.0, "N": 0.85, "O": 0.16, "Zn": 0.02}, "r²SCAN": {"Ga": -0.03, "In": 0.0, "N": 0.82, "O": 0.18, "Zn": 0.02}, "PBEsol": {"Ga": -0.01, "In": 0.0, "N": 0.73, "O": 0.25, "Zn": 0.04}}, "isotopes": {"⁶⁹Ga": {"I": "3/2", "γ/2π_MHz/T": 10.248, "Q_barn": 0.171, "natural_abundance_percent": 60.108, "tests_on_radicals": {"with s-like spin": {"all_electron_a_in_HSE06_MHz": 1783, "VASP's_error_percent": {"HSE06": -1, "r²SCAN": -3, "PBEsol": 0}}, "with pure p spin": {"all_electron_a_in_HSE06_MHz": -310, "VASP's_error_percent": {"HSE06": 22, "r²SCAN": 31, "PBEsol": 5}}, "VASP's_error_in_b_in_HSE06_percent": -2}}, "¹⁴N": {"I": "1", "γ/2π_MHz/T": 3.078, "Q_barn": 0.02044, "natural_abundance_percent": 99.632, "tests_on_radicals": {"with s-like spin": {"all_electron_a_in_HSE06_MHz": 127, "VASP's_error_percent": {"HSE06": 2, "r²SCAN": 13, "PBEsol": 5}}, "with pure p spin": {"all_electron_a_in_HSE06_MHz": 26.2, "VASP's_error_percent": {"HSE06": 6, "r²SCAN": 67, "PBEsol": 22}}, "VASP's_error_in_b_in_HSE06_percent": 3}}, "¹¹⁵In": {"I": "9/2", "γ/2π_MHz/T": 9.386, "Q_barn": 0.77, "natural_abundance_percent": 95.71, "tests_on_radicals": {"with s-like spin": {"all_electron_a_in_HSE06_MHz": 3007, "VASP's_error_percent": {"HSE06": -3, "r²SCAN": 0, "PBEsol": 1}}, "with pure p spin": {"all_electron_a_in_HSE06_MHz": -489, "VASP's_error_percent": {"HSE06": -3, "r²SCAN": 2, "PBEsol": -2}}, "VASP's_error_in_b_in_HSE06_percent": 0}}, "¹⁷O": {"I": "5/2", "γ/2π_MHz/T": -5.774, "Q_barn": -0.0256, "natural_abundance_percent": 0.038, "tests_on_radicals": {"with s-like spin": {"all_electron_a_in_HSE06_MHz": -275, "VASP's_error_percent": {"HSE06": 3, "r²SCAN": 15, "PBEsol": 6}}, "with pure p spin": {"all_electron_a_in_HSE06_MHz": -58.8, "VASP's_error_percent": {"HSE06": 5, "r²SCAN": 69, "PBEsol": 19}}, "VASP's_error_in_b_in_HSE06_percent": 2}}, "⁶⁷Zn": {"I": "5/2", "γ/2π_MHz/T": 2.669, "Q_barn": 0.122, "natural_abundance_percent": 4.1, "tests_on_radicals": {"with s-like spin": {"all_electron_a_in_HSE06_MHz": 577, "VASP's_error_percent": {"HSE06": -2, "r²SCAN": -1, "PBEsol": 0}}, "VASP's_error_in_b_in_HSE06_percent": 3}}}, "about_the_shells": "No symmetry was imposed on the runs. The approximate point group has those of the crystal's operations that keep the nearby atoms within 0.07 Å (0.2 Å in a flexible network, if its bonds match), and the main spins and their couplings within 15%, in HSE06 or on a mesh if one was run. Spins and tensors are averaged over it, since the supercell and its k-point often have less symmetry than the defect. Where they split like nuclei by more than that, the group found is too low. A shell is the nuclei of one element that lie about as far from the defect's middle and whose principal values match within about 5% of the largest, by symmetry or by chance. Its values are their mean, and its place, neighbours and axis are those of one of them. Only the defect's own atoms, those with the most spin and the most strongly coupled are given, and none that lies nearly as close to the defect's image in the next cell. The values are for one frozen structure, whose spin can be gathered on fewer atoms than ESR finds. A real centre that hops or tunnels between like distortions shows their average, and one on another of the host's sites may differ.", "approximate_point_group": "Cs", "shells": [{"nucleus": "⁶⁹Ga", "count": 1, "role": "the defect's own", "place_Å": "0.83 0.48 -0.10", "from_the_nearest_atom_with_the_most_spin_Å": 1.93, "neighbours": "3 O at 1.86 to 1.91 Å and 1 N at 1.93 Å", "spin_on_each_atom": {"HSE06": -0.006, "DD-PBE0": -0.006, "r²SCAN": -0.008, "PBEsol": -0.004}, "spin_in_its_sphere_in_HSE06": {"s": -0.007, "p": -0.009, "d": 0.005}, "isotropic_a_MHz": {"HSE06": -122, "DD-PBE0": -122, "r²SCAN": -125, "PBEsol": -110}, "axial_b_MHz": {"HSE06": 1.81, "DD-PBE0": 1.82, "r²SCAN": 1.81, "PBEsol": 1.55}, "principal_values_in_HSE06_MHz": [-125, -123, -119], "axis_of_b_in_HSE06": "0.43 0.25 0.87", "quadrupole_coupling_eQVzz/h_MHz": {"HSE06": 18.1, "DD-PBE0": 18.2, "r²SCAN": 17.7, "PBEsol": 16.6}, "η_in_HSE06": 0.83}, {"nucleus": "¹⁴N", "count": 1, "role": "the defect's own and the one with the most spin in HSE06", "place_Å": "-0.83 -0.48 0.10", "neighbours": "3 Ga at 1.93 to 1.96 Å", "spin_on_each_atom": {"HSE06": 0.85, "DD-PBE0": 0.851, "r²SCAN": 0.821, "PBEsol": 0.73}, "spin_in_its_sphere_in_HSE06": {"s": 0.023, "p": 0.556}, "isotropic_a_MHz": {"HSE06": 33.1, "DD-PBE0": 32.7, "r²SCAN": 59.8, "PBEsol": 24.6}, "core's_part_of_a_in_HSE06_MHz": -40.7, "axial_b_MHz": {"HSE06": 39.7, "DD-PBE0": 39.8, "r²SCAN": 39.1, "PBEsol": 34.2}, "principal_values_in_HSE06_MHz": [113, -6.72, -6.62], "axis_of_b_in_HSE06": "-0.01 -0.01 1.00", "quadrupole_coupling_eQVzz/h_MHz": {"HSE06": 4.18, "DD-PBE0": 4.19, "r²SCAN": 3.88, "PBEsol": 3.23}, "η_in_HSE06": 0.04}, {"nucleus": "⁶⁹Ga", "count": 2, "place_Å": "-0.86 -2.43 -0.03", "from_the_nearest_atom_with_the_most_spin_Å": 1.96, "neighbours": "4 O at 1.87 to 2.17 Å and 1 N at 1.96 Å", "spin_on_each_atom": {"HSE06": -0.008, "DD-PBE0": -0.008, "r²SCAN": -0.009, "PBEsol": -0.006}, "spin_in_its_sphere_in_HSE06": {"s": -0.006, "p": -0.009, "d": 0.003}, "isotropic_a_MHz": {"HSE06": -106, "DD-PBE0": -106, "r²SCAN": -107, "PBEsol": -95.8}, "axial_b_MHz": {"HSE06": -1.49, "DD-PBE0": -1.49, "r²SCAN": -1.85, "PBEsol": -0.93}, "principal_values_in_HSE06_MHz": [-109, -105, -104], "axis_of_b_in_HSE06": "0.08 0.96 0.25", "quadrupole_coupling_eQVzz/h_MHz": {"HSE06": 13.7, "DD-PBE0": 13.7, "r²SCAN": 13.3, "PBEsol": 12.5}, "η_in_HSE06": 0.53}, {"nucleus": "¹¹⁵In", "count": 1, "place_Å": "-0.88 -0.51 -3.12", "from_the_nearest_atom_with_the_most_spin_Å": 3.22, "neighbours": "6 O at 2.14 to 2.22 Å", "spin_on_each_atom": {"HSE06": -0.002, "DD-PBE0": -0.002, "r²SCAN": -0.002, "PBEsol": -0.001}, "spin_in_its_sphere_in_HSE06": {"s": -0.001, "p": -0.002}, "isotropic_a_MHz": {"HSE06": -22.1, "DD-PBE0": -21.6, "r²SCAN": -17.3, "PBEsol": -9.71}, "axial_b_MHz": {"HSE06": -0.33, "DD-PBE0": -0.33, "r²SCAN": -0.39, "PBEsol": -0.09}, "principal_values_in_HSE06_MHz": [-22.8, -21.8, -21.7], "axis_of_b_in_HSE06": "0.03 0.02 1.00", "quadrupole_coupling_eQVzz/h_MHz": {"HSE06": 136, "DD-PBE0": 136, "r²SCAN": 130, "PBEsol": 133}, "η_in_HSE06": 0.45}, {"nucleus": "¹⁷O", "count": 2, "place_Å": "-0.89 -2.37 2.14", "from_the_nearest_atom_with_the_most_spin_Å": 2.79, "neighbours": "2 Ga at 1.89 to 2.17 Å and 2 Zn at 1.96 to 1.99 Å", "spin_on_each_atom": {"HSE06": 0.029, "DD-PBE0": 0.029, "r²SCAN": 0.033, "PBEsol": 0.039}, "spin_in_its_sphere_in_HSE06": {"s": 0.002, "p": 0.026}, "isotropic_a_MHz": {"HSE06": -11.3, "DD-PBE0": -11.3, "r²SCAN": -10.3, "PBEsol": -8.43}, "core's_part_of_a_in_HSE06_MHz": 4.25, "axial_b_MHz": {"HSE06": -5.53, "DD-PBE0": -5.51, "r²SCAN": -6.08, "PBEsol": -6.72}, "principal_values_in_HSE06_MHz": [-22.4, -5.9, -5.7], "axis_of_b_in_HSE06": "0.01 0.87 -0.50", "quadrupole_coupling_eQVzz/h_MHz": {"HSE06": 2.53, "DD-PBE0": 2.54, "r²SCAN": 2.52, "PBEsol": 2.59}, "η_in_HSE06": 0.97}, {"nucleus": "⁶⁷Zn", "count": 1, "place_Å": "-0.84 -0.48 2.65", "from_the_nearest_atom_with_the_most_spin_Å": 2.55, "neighbours": "4 O at 1.93 to 2.02 Å", "spin_on_each_atom": {"HSE06": 0.014, "DD-PBE0": 0.015, "r²SCAN": 0.018, "PBEsol": 0.027}, "spin_in_its_sphere_in_HSE06": {"s": -0.004, "p": -0.003, "d": 0.015}, "isotropic_a_MHz": {"HSE06": -16.4, "DD-PBE0": -16.4, "r²SCAN": -18.8, "PBEsol": -13.1}, "axial_b_MHz": {"HSE06": 2.05, "DD-PBE0": 2.05, "r²SCAN": 2.58, "PBEsol": 3.28}, "principal_values_in_HSE06_MHz": [-18.6, -18.3, -12.3], "axis_of_b_in_HSE06": "-0.08 -0.05 1.00", "quadrupole_coupling_eQVzz/h_MHz": {"HSE06": 6.91, "DD-PBE0": 6.93, "r²SCAN": 6.86, "PBEsol": 6.9}, "η_in_HSE06": 0.59}, {"nucleus": "¹⁷O", "count": 1, "place_Å": "0.87 0.50 2.20", "from_the_nearest_atom_with_the_most_spin_Å": 2.88, "neighbours": "2 Ga at 1.91 Å and 1 Zn at 2.02 Å", "spin_on_each_atom": {"HSE06": 0.019, "DD-PBE0": 0.019, "r²SCAN": 0.021, "PBEsol": 0.024}, "spin_in_its_sphere_in_HSE06": {"s": 0.001, "p": 0.017}, "isotropic_a_MHz": {"HSE06": -9.94, "DD-PBE0": -9.93, "r²SCAN": -10.7, "PBEsol": -8.88}, "core's_part_of_a_in_HSE06_MHz": 2.71, "axial_b_MHz": {"HSE06": -3.71, "DD-PBE0": -3.7, "r²SCAN": -3.99, "PBEsol": -4.2}, "principal_values_in_HSE06_MHz": [-17.4, -6.3, -6.16], "axis_of_b_in_HSE06": "0.76 0.44 0.47", "quadrupole_coupling_eQVzz/h_MHz": {"HSE06": 4.23, "DD-PBE0": 4.24, "r²SCAN": 4.18, "PBEsol": 4.19}, "η_in_HSE06": 0.5}, {"nucleus": "¹⁷O", "count": 1, "place_Å": "0.77 0.45 -2.01", "from_the_nearest_atom_with_the_most_spin_Å": 2.8, "neighbours": "1 Ga at 1.91 Å and 3 In at 2.20 to 2.21 Å", "spin_on_each_atom": {"HSE06": 0.027, "DD-PBE0": 0.027, "r²SCAN": 0.03, "PBEsol": 0.036}, "spin_in_its_sphere_in_HSE06": {"s": 0.001, "p": 0.024}, "isotropic_a_MHz": {"HSE06": -6.99, "DD-PBE0": -6.97, "r²SCAN": -6.72, "PBEsol": -3.86}, "core's_part_of_a_in_HSE06_MHz": 3.98, "axial_b_MHz": {"HSE06": -5.03, "DD-PBE0": -5.02, "r²SCAN": -5.61, "PBEsol": -6.29}, "principal_values_in_HSE06_MHz": [-17.0, -2.03, -1.88], "axis_of_b_in_HSE06": "-0.62 -0.36 0.70", "quadrupole_coupling_eQVzz/h_MHz": {"HSE06": -1.37, "DD-PBE0": -1.35, "r²SCAN": -1.28, "PBEsol": -1.36}, "η_in_HSE06": 0.02}], "agreement_between_methods": {"about": "Each is against HSE06. The overlap is 1 − Σ|s − s′|/Σ(|s| + |s′|) over all atoms, and is 1 where their spins are the same. The counts and the mean are over the shells above that have a principal value of 5 MHz or more in HSE06, and the mean is of the changes' sizes, in the principal value whose axis lies nearest to that of HSE06's largest. DD-PBE0 has nearly HSE06's share of exact exchange in this host, so their agreement is little test.", "DD-PBE0": {"overlap_of_the_atoms'_spins": 1.0, "shells_with_the_same_sign_of_a": "8 of 8", "same_strongest_shell": true, "mean_change_in_the_largest_principal_value_percent": 1}, "r²SCAN": {"overlap_of_the_atoms'_spins": 0.97, "shells_with_the_same_sign_of_a": "8 of 8", "same_strongest_shell": false, "mean_change_in_the_largest_principal_value_percent": 10}, "PBEsol": {"overlap_of_the_atoms'_spins": 0.89, "shells_with_the_same_sign_of_a": "8 of 8", "same_strongest_shell": true, "mean_change_in_the_largest_principal_value_percent": 14}}, "host_crystal": {"space_group": "P2/m", "primitive_cell_Å": ["6.6346 0.0248 0.0275", "-1.6479 2.8543 0.0000", "1.6985 0.9806 8.6074"], "supercell_matrix": [[-2, -3, 1], [0, 3, -1], [-1, -3, -1]], "nearest_image_Å": 13.2}, "run_times": ["a rough start in PBEsol or PBEsol+U, an HSE06 relaxation, and the couplings in HSE06 and then in the three other methods, in VASP (168 atoms): 7,671 s on 32 vCPUs (AMD EPYC)."]}